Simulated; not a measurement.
{"formula": "LaCu2PuO2Se2", "space_group": "P4mm", "property": "Bader charges", "method": {"name": "r²SCAN, with Bader's analysis of the density", "program": "our DFT code", "known_error": "In our tests on over 100 crystals, our DFT code's and VASP's mean charges of an element differed by 0.01 e in the median, and by about 0.3 e at most, in perchlorates, where our DFT code's match a calculation with all the electrons."}, "notes": ["Sites are numbered by element in the order of the structure's list, and are given only where an element's atoms differ by 0.05 e or more.", "A Bader charge is not an oxidation state: in a salt it's usually smaller, and in an alloy it also counts how the atoms share the space.", "Our own script averages the atoms' charges, and gives any maximum of the density on a bond between two like atoms of a non-metal or metalloid to those atoms.", "The remaining notes are on the crystal's structure and ground state.", "A partly filled 5f shell has several states in r²SCAN, and a calculation can end in one that is up to 0.1 eV per atom above the lowest, with another gap and another ranking of the magnetic orders.", "r²SCAN puts the filled 5f levels of plutonium too high and the empty ones too low, so the real gap may be much wider than r²SCAN's.", "r²SCAN can choose the wrong magnetic order, or give one to a crystal that really has none."], "caution": "The crystal's structure or ground state is in some doubt; see the notes after the results.", "structure": {"cell": {"a": 4.004, "c": 8.806}, "sites": [["La", "1a", 0, 0, 0], ["Cu", "2c", 0.5, 0, 0.3639], ["Pu", "1b", 0.5, 0.5, 0.719], ["O", "2c", 0.5, 0, 0.8546], ["Se", "1a", 0, 0, 0.532], ["Se", "1b", 0.5, 0.5, 0.1911]], "relaxed_in": "r²SCAN", "starting_structure": "a calculated one from the Open Quantum Materials Database"}, "values": {"mean_charges_e": {"La": 2.02, "Cu": 0.35, "Pu": 1.99, "O": -1.33, "Se": -1.03}, "charges_of_unlike_sites_e": {"Se1": -1.0, "Se2": -1.05}, "mean_basin_volumes_Å3": {"La": 19.1, "Cu": 13.5, "Pu": 19.1, "O": 12.5, "Se": 25.5}}, "ground_state": {"method": "r²SCAN", "program": "our DFT code", "energy_above_hull_meV_per_atom": null, "magnetic_order": "ferromagnetic", "kind_of_order_is_decided_in_this_method": false}, "notes_on_the_results": {"notes": ["The remaining notes are on the crystal's structure and ground state.", "The ground state's moments on plutonium are the spins alone, without the orbital moments that spin–orbit coupling brings. The real moments on plutonium, and their order, may be quite different, or they may vanish.", "The magnetic order is undecided, since the lowest states are too close to rank with confidence.", "An order of the f orbitals strains the crystal by up to 0.4% and shifts atoms by up to 0.06 Å, which is averaged out in the structure that is given.", "The f electrons can settle in several states here, and a plain start needn't reach the lowest. So after a first relaxation and search of the magnetic orders, our DFT code searched for it, on coarse settings and with no symmetry imposed. The r²SCAN structure and order were then found again, starting from that search's orbitals, which may have less symmetry than the structure that is given. A lower state may still exist, as in a larger cell. The crystal isn't compared with competing phases, since their orbitals weren't searched in that way. The ground state wasn't run with spin–orbit coupling, since such a run can't be started from chosen orbitals here."]}, "run_times": {"this_property": ["Our DFT code, r²SCAN single point with Bader charges (8 atoms, 320 k-points, spin-polarised): 13 min on 4 vCPUs (Intel Xeon)."]}}